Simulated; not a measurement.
{"subject": "A step of wet etching: the Si–N bond of Si(OH)₃–NH₂, attacked in water by H₃O⁺ (hydrolysis), with 4 further water molecules", "context": "The cluster is a free molecule that stands for one site of silicon nitride, with no lattice to hold it. The etchant is met in acid baths. Clusters and etchants are crossed systematically, so this needn't be a workable etch, and one step's rate isn't a film's etch rate.", "cluster_smiles": "O[Si:1](O)(O)[NH2:2]", "etchant_smiles": "[OH3+:3]", "numbered_atoms": "1 is the centre, 2 leaves it, and 3 or an atom like it attacks. Protons on N, O, S and halogens are free to move, so the names are of the starting forms.", "total_charge": 1, "method": {"search": "A learned potential (OrbMol-v2), with a correction for the solvent that we fitted to DFT, searched at random for the complexes, intermediates and saddles, with protons passing directly or by way of the other molecules. It kept only paths on which the named etchant breaks the named bond, though a water may bind the centre too, and which leave the cluster's other bonds whole. So an attack by another of the molecules, on another bond or on a capping group may be faster. Most of that search ran on a quicker network that we taught to copy the potential, which then refined the lowest. All structures are closed shells, so no path by way of radicals, or of the solid's own electrons and holes, was searched.", "structures_and_vibrations": "B3LYP-D4 in PySCF, in a C-PCM continuum of water with SMD's radii (but at least 2 Å for metals), then converged the lowest candidates, followed each saddle downhill to both its ends by relaxations in short steps, and gave the vibrations, by differences of its forces. Its basis is def2-SVP on H to F, and def2-TZVP on heavier atoms without the main groups' f functions, with diffuse functions on N, chalcogens and halogens. Every structure, vibration and energy here is from DFT or beyond. ", "energies": "Final energies are single points by PySCF, in the def2-TZVPD basis with density fitting, in SMD's continuum of water at 25 °C, with SMD18's radii for Br and I and at least 2 Å for each metal. Elements past Kr have def2's scalar-relativistic core potentials, and there is no other relativity, no spin–orbit coupling and no counterpoise correction. The second continuum is C-PCM, with 1.2 times the van der Waals radii (1.32 Å for H, and at least 2.4 Å for metals) and no surface tensions. The values in a vacuum are on the same structures. There most ions with two or more negative charges don't bind their last electrons, which only the basis holds in. CCSD(T) is a composite estimate of its basis limit in a vacuum, with ωB97M-V's solvation energy added: Hartree–Fock in quadruple zeta, MP2's correlation extrapolated from triple and quadruple zeta (both by PySCF), and Psi4's DLPNO-CCSD(T) less its local MP2 in triple zeta, with its normal cut-offs, but for a tight one on pairs and looser ones on triples. The bases are jun-cc-pV(n+d)Z for H, B to F and Al to Cl, cc-pwCVnZ for the d block, and aug-cc-pwCVnZ less its highest diffuse shell for the heavier p block, with core potentials from Cu on. The d block's outer cores and the heavier p block's d shells are correlated, and other cores are frozen. On 14 small reactions of ours, the local approximation was 0.014 eV (0.6% of their mean size) from canonical CCSD(T) on average, and at most 0.04 eV (3%), and bound every complex a little too weakly.", "charges_and_bond_orders": "Charges, Wiberg's bond orders (both in intrinsic atomic orbitals) and frontier levels are ωB97M-V's in SMD. Atoms are numbered by their lines in that point's own structure, and angles are in degrees.", "free_energies": "A free energy adds to each method's energy the zero-point and thermal terms of a rigid rotor and harmonic oscillator, with Grimme's free-rotor entropy for soft modes, at 1 mol/L. Each state is the lowest arrangement that was found for it, with no symmetry number or entropy of conformers, so values are for one bond. Changes of conformer and of hydrogen bonds, the moves of protons away from an intermediate's centre or within the reactants' and products' complexes, and a metal's uptake of water are all taken to be fast.", "barriers_and_rates": "The barrier is the largest rise in free energy along the path, from the separate reactants, their complex, or any intermediate that is reached before that rise's top. B3LYP-D4, with estimated thermal terms, judges which minima off the path are so reached. But where such a minimum seemed deep enough to raise the barrier, and its way in lay within about 30 kJ/mol of that top, ωB97M-V at 25 °C settles it for all methods. Every method's barrier is along the path that is lowest by ωB97M-V, which needn't be its own lowest. Rates are Eyring's, with no tunnelling or recrossing. The continuum is that of pure water at 25 °C at every temperature, which is a rough stand-in for a hot or concentrated bath, and its own entropy is counted in the energy. Bringing molecules together costs a gas's entropy here, so a barrier from the separate reactants probably grows too fast with temperature, by roughly 15 kJ/mol in 100 K, and these rates give no reliable activation energy."}, "known_errors": "These calculations missed their check against measurements, in every method. On 31 measured rates of molecules in water, ωB97M-V's barriers are 13 kJ/mol (17%) off on average, which is over a hundredfold in rate. It orders 49 of 53 clearly different pairs of molecules' rates rightly, but its differences are about as far off as the measured ones are large. Against 19 etch rates of Si, Ge and their compounds, each taken as one site's barrier, it's 27 kJ/mol (30%) off, and orders only 16 of 21 clear pairs rightly, so it doesn't predict selectivities. Its 22 activation energies are 30 kJ/mol (51%) too low on average. No molecule tested an oxidation, fluoride's attack on Si, or any bond of Si or Ge but Si–O, and nothing tested HfO₂, ZrO₂, a low-k film or any III–V compound but AlN. For Si–N bonds, ωB97M-V's barriers are 38 kJ/mol (40%) too low on average against six etch rates of silicon nitride, and they wrongly make it faster than silica in dilute HF. Water's own path also runs in such a bath, so a barrier above water's doesn't mean that this etchant slows the step. In our own tests, three new searches in place of the one, with an earlier and less thorough way of following them up, moved 102 barriers by 4 kJ/mol (6%) on average, 13 of them by over 10, and by at most 26. Converging and vibrating the structures again in a triple-zeta basis on every atom moved 21 smaller cases' barriers by 1.2 kJ/mol (1.4%) on average, and by at most 4. The forces leave out the grid's response. Adding it, on a finer grid, moved 34 structures' free energies by 0.3 kJ/mol on average (0.4% of a typical barrier), and by at most 3.", "separate_reactants": {"about": "The zero of every level is the cluster alone at 1 mol/L, and the etchant together with its waters at 1 mol/L, each in the continuum.", "cluster": {"centre": "Si2", "centre's_charge": 1.91, "centre's_neighbours": [{"atoms": "Si2–N1", "group": "NH₂, which leaves", "length_ang": 1.694, "bond_order": 0.83, "charge": -1.07, "hydrogen_bonds_accepted": 0}, {"atoms": "Si2–O3", "group": "OH", "length_ang": 1.649, "bond_order": 0.73, "charge": -0.92, "hydrogen_bonds_accepted": 0, "angle_from_the_leaving_atom": 118}, {"atoms": "Si2–O4", "group": "OH", "length_ang": 1.646, "bond_order": 0.74, "charge": -0.92, "hydrogen_bonds_accepted": 0, "angle_from_the_leaving_atom": 104}, {"atoms": "Si2–O5", "group": "OH", "length_ang": 1.644, "bond_order": 0.73, "charge": -0.92, "hydrogen_bonds_accepted": 0, "angle_from_the_leaving_atom": 111}], "highest_filled_eV": -10.012, "lowest_empty_eV": 0.642}, "etchant_with_its_waters": {"molecules": "H₃O⁺ + 4 H₂O", "highest_filled_eV": -11.973}}, "mechanism": "associative: the centre takes a new group, and the bond breaks afterwards", "lowest_path_found": [{"point": "the reactants' complex", "molecules": "SiH₆NO₃⁺ + 5 H₂O", "free_energy_at_25_C_kJ_per_mol": {"ωB97M-V": -15.3, "PBE0-D3(BJ)": -21.0, "r²SCAN-D4": -21.0, "LC-ωPBE-D3(BJ)": -14.9, "CCSD(T)": -16.2, "ωB97M-V in C-PCM": -22.8}, "energy_without_thermal_terms_by_ωB97M-V_kJ_per_mol": -80.1, "centre": "Si2", "centre's_charge": 1.95, "centre's_neighbours": [{"atoms": "Si2–N5", "group": "NH₃, which leaves", "length_ang": 1.839, "bond_order": 0.52, "charge": -0.81, "hydrogen_bonds_accepted": 0}, {"atoms": "Si2–O1", "group": "OH", "length_ang": 1.612, "bond_order": 0.81, "charge": -0.94, "hydrogen_bonds_accepted": 0, "angle_from_the_leaving_atom": 105}, {"atoms": "Si2–O3", "group": "OH", "length_ang": 1.606, "bond_order": 0.83, "charge": -0.93, "hydrogen_bonds_accepted": 0, "angle_from_the_leaving_atom": 108}, {"atoms": "Si2–O4", "group": "OH", "length_ang": 1.611, "bond_order": 0.81, "charge": -0.93, "hydrogen_bonds_accepted": 0, "angle_from_the_leaving_atom": 105}], "imaginary_modes_counted_as_real_per_cm": ["97i"]}, {"point": "saddle 1", "what": "Between the two ends of its descents, Si2–O9 forms.", "unstable_mode_per_cm": "60i", "that_mode_mostly_changes": ["Si2–O9"], "free_energy_at_25_C_kJ_per_mol": {"ωB97M-V": -5.0, "PBE0-D3(BJ)": -1.7, "r²SCAN-D4": -6.0, "LC-ωPBE-D3(BJ)": 0.0, "CCSD(T)": -3.6, "ωB97M-V in C-PCM": -15.1}, "energy_without_thermal_terms_by_ωB97M-V_kJ_per_mol": -76.4, "centre": "Si2", "centre's_charge": 1.9, "centre's_neighbours": [{"atoms": "Si2–N5", "group": "NH₃, which leaves", "length_ang": 1.863, "bond_order": 0.51, "charge": -0.78, "hydrogen_bonds_accepted": 0}, {"atoms": "Si2–O1", "group": "OH", "length_ang": 1.637, "bond_order": 0.76, "charge": -0.91, "hydrogen_bonds_accepted": 0, "angle_from_the_leaving_atom": 94}, {"atoms": "Si2–O3", "group": "OH", "length_ang": 1.62, "bond_order": 0.8, "charge": -0.93, "hydrogen_bonds_accepted": 0, "angle_from_the_leaving_atom": 97}, {"atoms": "Si2–O4", "group": "OH", "length_ang": 1.617, "bond_order": 0.8, "charge": -0.93, "hydrogen_bonds_accepted": 0, "angle_from_the_leaving_atom": 97}, {"atoms": "Si2–O9", "group": "OH₂", "length_ang": 2.433, "bond_order": 0.18, "charge": -0.76, "hydrogen_bonds_accepted": 0, "angle_from_the_leaving_atom": 173}]}, {"point": "intermediate 1", "what": "an adduct", "molecules": "SiH₈NO₄⁺ + 4 H₂O", "free_energy_at_25_C_kJ_per_mol": {"ωB97M-V": -22.6, "PBE0-D3(BJ)": -21.0, "r²SCAN-D4": -25.8, "LC-ωPBE-D3(BJ)": -22.0, "CCSD(T)": -23.6, "ωB97M-V in C-PCM": -27.2}, "energy_without_thermal_terms_by_ωB97M-V_kJ_per_mol": -96.1, "centre": "Si2", "centre's_charge": 1.87, "centre's_neighbours": [{"atoms": "Si2–N5", "group": "NH₃, which leaves", "length_ang": 1.93, "bond_order": 0.45, "charge": -0.77, "hydrogen_bonds_accepted": 0}, {"atoms": "Si2–O1", "group": "OH", "length_ang": 1.66, "bond_order": 0.72, "charge": -0.92, "hydrogen_bonds_accepted": 0, "angle_from_the_leaving_atom": 88}, {"atoms": "Si2–O3", "group": "OH", "length_ang": 1.647, "bond_order": 0.75, "charge": -0.94, "hydrogen_bonds_accepted": 0, "angle_from_the_leaving_atom": 89}, {"atoms": "Si2–O4", "group": "OH", "length_ang": 1.661, "bond_order": 0.72, "charge": -0.92, "hydrogen_bonds_accepted": 0, "angle_from_the_leaving_atom": 88}, {"atoms": "Si2–O10", "group": "OH₂", "length_ang": 1.876, "bond_order": 0.44, "charge": -0.72, "hydrogen_bonds_accepted": 0, "angle_from_the_leaving_atom": 177}]}, {"point": "saddle 2", "what": "Between the two ends of its descents, H17 moves from O1 to O6.", "unstable_mode_per_cm": "509i", "that_mode_mostly_changes": ["O1–H17", "O6–H17"], "free_energy_at_25_C_kJ_per_mol": {"ωB97M-V": -12.3, "PBE0-D3(BJ)": -13.5, "r²SCAN-D4": -20.1, "LC-ωPBE-D3(BJ)": -13.7, "CCSD(T)": -11.2, "ωB97M-V in C-PCM": -13.6}, "energy_without_thermal_terms_by_ωB97M-V_kJ_per_mol": -78.5, "note": "By ωB97M-V, with the thermal terms, it lies under a neighbouring minimum, and so is no barrier from that side.", "centre": "Si2", "centre's_charge": 1.87, "centre's_neighbours": [{"atoms": "Si2–N5", "group": "NH₃, which leaves", "length_ang": 1.957, "bond_order": 0.43, "charge": -0.76, "hydrogen_bonds_accepted": 0}, {"atoms": "Si2–O1", "group": "OH", "length_ang": 1.826, "bond_order": 0.49, "charge": -0.78, "hydrogen_bonds_accepted": 1, "angle_from_the_leaving_atom": 178}, {"atoms": "Si2–O3", "group": "OH", "length_ang": 1.671, "bond_order": 0.7, "charge": -0.93, "hydrogen_bonds_accepted": 0, "angle_from_the_leaving_atom": 86}, {"atoms": "Si2–O4", "group": "OH", "length_ang": 1.655, "bond_order": 0.73, "charge": -0.93, "hydrogen_bonds_accepted": 0, "angle_from_the_leaving_atom": 87}, {"atoms": "Si2–O9", "group": "OH", "length_ang": 1.657, "bond_order": 0.73, "charge": -0.94, "hydrogen_bonds_accepted": 0, "angle_from_the_leaving_atom": 87}], "other_changing_bonds": [{"atoms": "O1–H17", "length_ang": 1.219, "bond_order": 0.41}, {"atoms": "O6–H17", "length_ang": 1.194, "bond_order": 0.43}]}, {"point": "intermediate 2", "what": "an adduct", "molecules": "SiH₇NO₄ + H₃O⁺ + 3 H₂O", "free_energy_at_25_C_kJ_per_mol": {"ωB97M-V": -5.9, "PBE0-D3(BJ)": -10.5, "r²SCAN-D4": -16.3, "LC-ωPBE-D3(BJ)": -8.7, "CCSD(T)": -3.4, "ωB97M-V in C-PCM": -7.9}, "energy_without_thermal_terms_by_ωB97M-V_kJ_per_mol": -88.0, "centre": "Si2", "centre's_charge": 1.86, "centre's_neighbours": [{"atoms": "Si2–N5", "group": "NH₃, which leaves", "length_ang": 1.964, "bond_order": 0.42, "charge": -0.76, "hydrogen_bonds_accepted": 0}, {"atoms": "Si2–O1", "group": "OH", "length_ang": 1.684, "bond_order": 0.67, "charge": -0.88, "hydrogen_bonds_accepted": 1, "angle_from_the_leaving_atom": 85}, {"atoms": "Si2–O3", "group": "OH", "length_ang": 1.669, "bond_order": 0.72, "charge": -0.92, "hydrogen_bonds_accepted": 0, "angle_from_the_leaving_atom": 86}, {"atoms": "Si2–O4", "group": "OH", "length_ang": 1.688, "bond_order": 0.67, "charge": -0.88, "hydrogen_bonds_accepted": 1, "angle_from_the_leaving_atom": 85}, {"atoms": "Si2–O8", "group": "OH", "length_ang": 1.747, "bond_order": 0.6, "charge": -0.9, "hydrogen_bonds_accepted": 1, "angle_from_the_leaving_atom": 175}]}, {"point": "saddle 3", "what": "Between the two ends of its descents, Si2–N5 breaks.", "unstable_mode_per_cm": "116i", "that_mode_mostly_changes": ["Si2–N5"], "free_energy_at_25_C_kJ_per_mol": {"ωB97M-V": 5.5, "PBE0-D3(BJ)": 4.0, "r²SCAN-D4": -1.9, "LC-ωPBE-D3(BJ)": 8.3, "CCSD(T)": 9.9, "ωB97M-V in C-PCM": 0.6}, "energy_without_thermal_terms_by_ωB97M-V_kJ_per_mol": -62.9, "centre": "Si2", "centre's_charge": 1.92, "centre's_neighbours": [{"atoms": "Si2–N5", "group": "NH₃, which leaves", "length_ang": 2.579, "bond_order": 0.17, "charge": -0.83, "hydrogen_bonds_accepted": 0}, {"atoms": "Si2–O1", "group": "OH", "length_ang": 1.655, "bond_order": 0.7, "charge": -0.88, "hydrogen_bonds_accepted": 1, "angle_from_the_leaving_atom": 76}, {"atoms": "Si2–O3", "group": "OH", "length_ang": 1.639, "bond_order": 0.76, "charge": -0.9, "hydrogen_bonds_accepted": 0, "angle_from_the_leaving_atom": 82}, {"atoms": "Si2–O4", "group": "OH", "length_ang": 1.651, "bond_order": 0.71, "charge": -0.87, "hydrogen_bonds_accepted": 1, "angle_from_the_leaving_atom": 80}, {"atoms": "Si2–O8", "group": "OH", "length_ang": 1.669, "bond_order": 0.68, "charge": -0.89, "hydrogen_bonds_accepted": 1, "angle_from_the_leaving_atom": 175}]}, {"point": "the products' complex", "molecules": "SiH₄O₄ + NH₄⁺ + 4 H₂O", "free_energy_at_25_C_kJ_per_mol": {"ωB97M-V": -78.7, "PBE0-D3(BJ)": -79.7, "r²SCAN-D4": -82.2, "LC-ωPBE-D3(BJ)": -74.6, "CCSD(T)": -79.6, "ωB97M-V in C-PCM": -88.7}, "energy_without_thermal_terms_by_ωB97M-V_kJ_per_mol": -150.0, "centre": "Si2", "centre's_charge": 1.95, "centre's_neighbours": [{"atoms": "Si2–N5", "group": "NH₄, which leaves", "length_ang": 4.286, "bond_order": 0, "charge": -0.61, "hydrogen_bonds_accepted": 0}, {"atoms": "Si2–O1", "group": "OH", "length_ang": 1.636, "bond_order": 0.75, "charge": -0.92, "hydrogen_bonds_accepted": 0}, {"atoms": "Si2–O3", "group": "OH", "length_ang": 1.632, "bond_order": 0.76, "charge": -0.94, "hydrogen_bonds_accepted": 0}, {"atoms": "Si2–O4", "group": "OH", "length_ang": 1.634, "bond_order": 0.76, "charge": -0.94, "hydrogen_bonds_accepted": 0}, {"atoms": "Si2–O8", "group": "OH", "length_ang": 1.641, "bond_order": 0.72, "charge": -0.91, "hydrogen_bonds_accepted": 1}]}], "barrier": {"at_25_C_kJ_per_mol": {"ωB97M-V": 28.1, "PBE0-D3(BJ)": 25.0, "r²SCAN-D4": 23.9, "LC-ωPBE-D3(BJ)": 30.3, "CCSD(T)": 33.5, "ωB97M-V in C-PCM": 27.8}, "range_over_the_methods_kJ_per_mol": 9.6, "that_range_as_percent_of_ωB97M-V's_barrier": 34, "by_ωB97M-V_it_runs": "from intermediate 1 to saddle 3", "its_parts_by_ωB97M-V_kJ_per_mol": {"energy_in_a_vacuum": 45.4, "the_continuum": -12.2, "zero_point_energy": -7.3, "thermal_enthalpy": -1.5, "minus_T_times_entropy": 3.8}, "the_same_rise_by_the_structures'_B3LYP-D4_kJ_per_mol": 19.9}, "rates": [{"celsius": 25, "barrier_by_ωB97M-V_kJ_per_mol": 28.1, "log10_of_the_rate_per_second_with_1_mol_per_L_of_etchant": {"ωB97M-V": 7.9, "PBE0-D3(BJ)": 8.4, "r²SCAN-D4": 8.6, "LC-ωPBE-D3(BJ)": 7.5, "CCSD(T)": 6.9, "ωB97M-V in C-PCM": 7.9}, "log10_of_the_dilute_rate_constant_from_the_separate_reactants_by_ωB97M-V_L_per_mol_s": "so high that the reactants' meeting would limit it"}, {"celsius": 80, "barrier_by_ωB97M-V_kJ_per_mol": 28.8, "log10_of_the_rate_per_second_with_1_mol_per_L_of_etchant": {"ωB97M-V": 8.6, "PBE0-D3(BJ)": 9.0, "r²SCAN-D4": 9.2, "LC-ωPBE-D3(BJ)": 8.3, "CCSD(T)": 7.8, "ωB97M-V in C-PCM": 8.7}}, {"celsius": 160, "barrier_by_ωB97M-V_kJ_per_mol": 32.4, "log10_of_the_rate_per_second_with_1_mol_per_L_of_etchant": {"ωB97M-V": 9.0, "PBE0-D3(BJ)": 9.2, "r²SCAN-D4": 9.9, "LC-ωPBE-D3(BJ)": 8.7, "CCSD(T)": 8.5, "ωB97M-V in C-PCM": 9.4}}], "net_reaction": {"about": "That bond's reaction with the neutral reagent, between separate molecules in the continuum with no explicit water, each at 1 mol/L but for water, which is pure. Against eight measured equilibria, ωB97M-V's net reactions are 28 kJ/mol (109%) too favourable for the four in which HF replaces a borate's OH, and 6 (47%) off on average for the rest.", "smiles": "N[Si](O)(O)O + O >> N + O[Si](O)(O)O", "free_energy_at_25_C_kJ_per_mol": {"ωB97M-V": -44.4, "PBE0-D3(BJ)": -42.2, "r²SCAN-D4": -47.3, "LC-ωPBE-D3(BJ)": -41.1, "CCSD(T)": -44.9, "ωB97M-V in C-PCM": -50.0}, "energy_without_thermal_terms_by_ωB97M-V_kJ_per_mol": -36.4}, "other_saddles_or_held_points": {"about": "These are the structures' own B3LYP-D4 energies, with no thermal terms, above the reactants' complex. None is on the paths above.", "list": [{"between": ["the products' complex", "intermediate 1"], "is_a_saddle": true, "energy_kJ_per_mol": 40.5, "changing_bonds_ang": ["Si–N 2.45", "O–H 1.07", "O–H 1.40"]}]}, "starts_in_the_search": 10595, "series": ["Si–NH₂, with NH₂ or OH on the centre, in which what changes is the number of OH groups on the centre", "Si(OH)₃ bound to N, in which what changes is the group that leaves", "M(OH)₃–NH₂, in which what changes is the element M", "Si(OH)₃–NH₂ with each etchant"], "structures_ang": {"the separate cluster": ["N -0.417 1.092 0.897", "Si 0.075 -0.104 -0.197", "O 1.586 -0.743 -0.027", "O -1.065 -1.280 -0.042", "O 0.206 0.508 -1.717", "H -0.840 0.843 1.788", "H 0.068 1.985 0.951", "H 1.810 -1.150 0.822", "H -0.874 -2.156 -0.409", "H -0.549 1.004 -2.066"], "the reactants' complex": ["O -0.152 1.447 -0.354", "Si -1.153 0.270 -0.815", "O -2.304 0.808 -1.797", "O -1.834 -0.633 0.332", "N -0.099 -0.895 -1.771", "O 0.639 0.007 3.532", "O -0.229 -2.061 1.907", "O 1.826 -1.646 0.163", "O -1.985 2.946 -3.328", "O 1.853 0.851 1.275", "H 0.615 1.271 0.265", "H -2.164 1.618 -2.368", "H -1.140 2.939 -3.806", "H 0.342 -0.449 -2.586", "H 0.679 -1.267 -1.173", "H 1.467 0.648 2.170", "H 0.243 -0.777 3.086", "H -0.621 -1.706 -2.125", "H 0.570 -2.137 1.329", "H -0.481 -2.964 2.154", "H 2.073 -0.768 0.540", "H 2.653 -2.131 0.018", "H -1.964 3.767 -2.809", "H -0.115 0.557 3.795", "H 2.563 1.496 1.415", "H -1.282 -1.192 0.950"], "saddle 1": ["O -0.826 -0.451 -2.838", "Si -0.522 -1.150 -1.390", "O -1.737 -1.346 -0.335", "O 1.001 -1.162 -0.847", "N -0.539 -2.884 -2.071", "O 1.928 0.296 1.201", "O 0.066 0.172 3.229", "O 1.728 2.601 -0.241", "O -0.644 1.189 -0.732", "O -2.012 0.538 1.554", "H -0.940 0.512 -2.809", "H -1.909 -0.689 0.389", "H 0.189 1.693 -0.599", "H 0.195 -3.033 -2.774", "H -0.389 -3.588 -1.337", "H -2.845 0.779 1.985", "H 1.982 1.189 0.782", "H -1.430 -3.121 -2.525", "H 0.230 0.887 3.863", "H 0.789 0.249 2.560", "H 1.635 3.479 0.164", "H 2.360 2.718 -0.968", "H -1.132 1.244 0.117", "H 2.837 0.057 1.439", "H -1.329 0.429 2.269", "H 1.316 -0.606 -0.085"], "intermediate 1": ["O -1.305 0.238 2.378", "Si -1.660 -0.048 0.783", "O -1.190 1.035 -0.366", "O -2.618 -1.333 0.345", "N -3.272 0.983 1.034", "O 3.391 0.952 -0.682", "O 0.997 0.731 -2.020", "O 0.440 -1.919 -1.801", "O 2.075 -0.102 1.503", "O -0.127 -1.115 0.608", "H -0.522 -0.185 2.759", "H -0.369 0.891 -0.892", "H -2.183 -2.186 0.211", "H -3.878 0.586 1.759", "H -3.070 1.948 1.314", "H 4.116 0.427 -1.060", "H -3.830 1.036 0.177", "H 3.763 1.840 -0.554", "H 0.971 1.285 -2.814", "H 1.885 0.874 -1.613", "H -0.331 -2.199 -2.320", "H 0.645 -1.000 -2.103", "H 2.621 0.251 0.760", "H 2.634 -0.753 1.954", "H 0.754 -0.735 0.951", "H 0.060 -1.502 -0.311"], "saddle 2": ["O -0.739 0.163 -1.124", "Si -1.204 0.855 0.501", "O -2.622 1.498 -0.104", "O 0.168 1.776 0.580", "N -1.719 1.654 2.211", "O 1.504 -0.462 -1.755", "O -0.589 -3.028 0.063", "O 2.102 -2.435 -0.116", "O -1.257 -0.613 1.270", "O 2.424 1.973 -1.146", "H -1.365 -0.464 -1.518", "H -2.753 1.404 -1.059", "H 0.839 1.775 -0.130", "H -1.031 1.459 2.944", "H -1.807 2.672 2.151", "H 2.021 0.366 -1.572", "H 0.389 -0.180 -1.436", "H 1.173 -2.732 0.037", "H -0.892 -3.779 0.598", "H -0.941 -3.194 -0.827", "H 2.422 -2.143 0.752", "H 1.823 -1.175 -1.119", "H -2.618 1.297 2.547", "H -1.028 -1.420 0.760", "H 2.467 2.609 -1.879", "H 3.231 2.123 -0.629"], "intermediate 2": ["O -0.594 1.461 0.323", "Si -0.533 0.817 -1.232", "O -1.280 1.628 -2.484", "O -0.088 -0.788 -1.510", "N -2.303 0.076 -0.816", "O 2.734 0.272 0.347", "O 0.074 -2.827 0.278", "O 1.074 1.464 -1.459", "O 1.342 -1.264 1.869", "O -0.686 0.084 2.660", "H 0.163 2.031 0.529", "H -0.713 2.238 -2.978", "H -0.152 -2.148 -0.405", "H -2.980 0.810 -0.590", "H -2.690 -0.454 -1.602", "H 3.199 0.960 0.847", "H -2.280 -0.561 -0.013", "H 1.897 -0.639 1.265", "H 0.834 -0.890 -1.791", "H -0.773 -3.110 0.660", "H 2.178 0.754 -0.323", "H 1.457 1.384 -2.345", "H 0.580 -0.704 2.271", "H 0.870 -1.944 1.258", "H -0.554 0.706 3.392", "H -0.776 0.642 1.846"], "saddle 3": ["O -0.360 1.523 0.188", "Si -0.260 0.733 -1.263", "O -0.690 1.547 -2.619", "O -0.622 -0.878 -1.223", "N -2.795 0.876 -0.812", "O 2.997 0.385 0.769", "O 0.796 -2.789 0.123", "O 1.401 0.685 -1.424", "O 1.481 -1.240 2.041", "O -0.693 0.060 2.502", "H 0.454 1.976 0.461", "H -1.633 1.674 -2.792", "H -1.558 -1.123 -1.202", "H -3.033 1.867 -0.724", "H -3.470 0.472 -1.467", "H 3.114 1.254 1.183", "H -2.989 0.457 0.102", "H 2.106 -0.554 1.593", "H 0.318 -2.144 -0.454", "H 1.548 -3.105 -0.402", "H 2.481 0.549 -0.060", "H 1.773 0.344 -2.250", "H 0.610 -0.747 2.270", "H 1.241 -1.912 1.298", "H -1.476 -0.512 2.481", "H -0.739 0.603 1.680"], "the products' complex": ["O 0.012 -2.918 -2.201", "Si -0.128 -1.858 -0.962", "O 0.057 -2.663 0.446", "O -1.579 -1.115 -1.081", "N -0.063 2.272 0.181", "O 0.555 1.465 -2.528", "O 1.902 0.467 1.240", "O 1.103 -0.781 -1.096", "O -2.040 0.441 1.108", "O -0.100 -0.877 2.518", "H -0.660 -3.607 -2.307", "H -0.012 -2.132 1.277", "H -2.911 0.580 1.508", "H 0.759 1.867 0.669", "H -0.153 3.270 0.397", "H -0.151 1.360 -3.187", "H 0.069 2.136 -0.839", "H -0.908 1.755 0.499", "H 2.849 0.493 1.443", "H 1.809 -0.048 0.404", "H 0.956 0.003 -1.684", "H 1.282 1.900 -3.001", "H -1.484 -0.010 1.788", "H -1.855 -0.543 -0.321", "H 0.707 -0.362 2.270", "H -0.015 -1.095 3.458"]}, "run_times": ["search by a learned potential (OrbMol-v2) plus a model of solvation (26 atoms): 650 s on 32 vCPUs (AMD EPYC).", "convergence of saddles, with the descents to their ends, by B3LYP-D4 in C-PCM water, in PySCF, 4 runs (26 atoms): 340 to 570 s each on 8 vCPUs (AMD EPYC).", "relaxation of the lowest candidates by B3LYP-D4 in C-PCM water, in PySCF, 5 runs (26 atoms): 157 to 347 s each on 8 vCPUs (AMD EPYC, Intel Xeon).", "vibrations by B3LYP-D4 in C-PCM water, in PySCF, 7 runs (26 atoms): 459 to 781 s each on 16 vCPUs (AMD EPYC, Intel Xeon).", "def2-TZVPD single points in PySCF, in four functionals in SMD water, and in ωB97M-V also in C-PCM and a vacuum, 13 runs (3 to 26 atoms): 14 to 1,032 s each on 4 vCPUs (AMD EPYC, Intel Xeon).", "search by a learned potential (OrbMol-v2) plus a model of solvation, 4 runs (3 to 10 atoms): 10 to 237 s each on 4 vCPUs (AMD EPYC).", "relaxation of the lowest candidates by B3LYP-D4 in C-PCM water, in PySCF, 5 runs (3 to 16 atoms): 17 to 140 s each on 4 vCPUs (AMD EPYC, Intel Xeon).", "vibrations by B3LYP-D4 in C-PCM water, in PySCF, 5 runs (3 to 16 atoms): 7 to 362 s each on 4 vCPUs (AMD EPYC).", "search by a learned potential (OrbMol-v2) plus a model of solvation (16 atoms): 562 s on 16 vCPUs (AMD EPYC)."]}